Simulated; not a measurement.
{"formula": "Sr3LaCr2Mo2O12", "space_group": "Pm", "property": "dielectric response", "method": {"name": "r²SCAN+U (U = 1 eV on Cr and 2.7 eV on Mo) finite displacements for the vibrations and the Born charges, by forces and Berry phases, and HSE06 perturbation theory for the electronic permittivity, at 0 K, in its magnetic order", "program": "dft", "known_error": "In our tests of this method on magnetic insulators in which HSE06 gave a value, most of them with a U, the electronic permittivity was typically 5% from the measured one (12 crystals, whose mean errors reached 10%), and the static one typically 7% (15, many measured at room temperature, whose mean errors reached 21%), but no tested crystal had a moment on a 4d or 5d metal."}, "notes": ["Perturbation theory here doesn't take r²SCAN with spin, so the electronic permittivity is HSE06's, on the same structure.", "The indices and the reflectance, at normal incidence, hold well below the gap and above the vibrations, and the polarisability is by Clausius and Mossotti's relation. A single permittivity is a mean over directions, and the single index and the reflectance follow from the mean electronic permittivity. The principal indices are listed lowest first, and the birefringence is their spread.", "Tensors have x along a and y in the plane of a and b, and a Born tensor is that of the atom at its site's listed position, with a row for each direction of the field. An element's sites are numbered in the structure's order.", "The listed frequencies are harmonic, at Γ and transverse, with each degenerate set given once, and a negative one is imaginary. Stability away from Γ wasn't calculated.", "The remaining notes are on the crystal's structure and ground state.", "The gap in r²SCAN+U may be too narrow, but a U on Mo or W can also open a gap in a crystal that is really a metal.", "r²SCAN+U can choose the wrong magnetic order, or give one to a crystal that really has none."], "caution": "Some of these results are doubtful; see the notes after them.", "values": {"static_permittivity": null, "electronic_permittivity": 6.14, "ionic_permittivity": null, "refractive_index": 2.48, "principal_refractive_indices": [2.444, 2.454, 2.535], "birefringence": 0.09, "reflectance_below_the_gap": 0.181, "electronic_polarisability_Å3_per_formula_unit": 36.7, "static_permittivity_tensor": null, "electronic_permittivity_tensor": [[6.02, 0, -0.02], [0, 5.98, 0], [-0.02, 0, 6.42]], "born_charges_e": [{"site": "Sr1", "mean": 2.64, "tensor": [[2.78, 0, 0.07], [0, 2.54, 0], [-0.09, 0, 2.61]]}, {"site": "Sr2", "mean": 2.6, "tensor": [[2.7, 0, 0.02], [0, 2.62, 0], [-0.11, 0, 2.48]]}, {"site": "Sr3", "mean": 2.5, "tensor": [[2.47, 0, 0.04], [0, 2.56, 0], [0.04, 0, 2.46]]}, {"site": "La", "mean": 4.31, "tensor": [[4.23, 0, 0.25], [0, 4.29, 0], [0.14, 0, 4.41]]}, {"site": "Cr1", "mean": 4.06, "tensor": [[4.04, 0, -0.4], [0, 4.37, 0], [0, 0, 3.77]]}, {"site": "Cr2", "mean": 4.07, "tensor": [[4.28, 0, 0.01], [0, 3.83, 0], [0.26, 0, 4.11]]}, {"site": "Mo1", "mean": 7.24, "tensor": [[6.55, 0, 0.44], [0, 7.14, 0], [-0.54, 0, 8.03]]}, {"site": "Mo2", "mean": 5.12, "tensor": [[5.61, 0, -0.12], [0, 4.88, 0], [-0.35, 0, 4.89]]}, {"site": "O1", "mean": -2.94, "tensor": [[-1.69, 0, 0.05], [0, -2.12, 0], [0.48, 0, -5.01]]}, {"site": "O2", "mean": -2.68, "tensor": [[-1.73, 0, 0.32], [0, -1.59, 0], [0.52, 0, -4.71]]}, {"site": "O3", "mean": -2.64, "tensor": [[-2.46, 0, -0.03], [0, -1.46, 0], [-0.07, 0, -4.0]]}, {"site": "O4", "mean": -2.66, "tensor": [[-1.89, 0, 0.19], [0, -1.45, 0], [0.05, 0, -4.64]]}, {"site": "O5", "mean": -2.64, "tensor": [[-2.98, 1.39, -0.2], [1.52, -3.21, 0.06], [-0.03, -0.06, -1.74]]}, {"site": "O6", "mean": -2.65, "tensor": [[-3.01, 1.28, 0.08], [1.36, -3.18, 0.19], [0.31, 0.06, -1.75]]}, {"site": "O7", "mean": -2.75, "tensor": [[-3.22, -1.36, -0.16], [-1.15, -3.12, -0.01], [-0.54, -0.19, -1.9]]}, {"site": "O8", "mean": -2.78, "tensor": [[-3.24, -1.49, -0.14], [-1.39, -3.29, -0.46], [0.09, -0.22, -1.81]]}], "infrared_active_frequencies_cm-1": [-51, 37, 63, 85, 107, 110, 122, 124, 133, 138, 139, 143, 145, 147, 162, 166, 169, 196, 201, 202, 247, 261, 270, 274, 276, 287, 298, 311, 314, 320, 329, 332, 335, 336, 345, 357, 360, 364, 371, 385, 402, 414, 428, 442, 457, 484, 540, 547, 555, 560, 573, 574, 591, 624, 714, 748, 804], "permittivity_that_each_adds": null, "other_optical_frequencies_cm-1": [], "highest_polar_longitudinal_frequency_cm-1": 804}, "structure": {"cell": {"a": 5.616, "b": 5.566, "c": 7.787, "beta": 90.37}, "sites": [["Sr", "1a", 0, 0, 0], ["Sr", "1a", 0.0051, 0, 0.497], ["Sr", "1b", 0.4949, 0.5, 0.499], ["La", "1b", 0.5036, 0.5, 0.0006], ["Cr", "1a", 0.5002, 0, 0.2483], ["Cr", "1b", 1.0001, 0.5, 0.7491], ["Mo", "1a", 0.4987, 0, 0.7469], ["Mo", "1b", 1.0013, 0.5, 0.2511], ["O", "1a", 0.4535, 0, 0.994], ["O", "1a", 0.5491, 0, 0.5062], ["O", "1b", 0.0713, 0.5, 0.9954], ["O", "1b", 0.9412, 0.5, 0.5038], ["O", "2c", 0.251, 0.2509, 0.7239], ["O", "2c", 0.2564, 0.249, 0.2719], ["O", "2c", 0.7419, 0.2516, 0.2174], ["O", "2c", 0.7448, 0.2557, 0.7851]], "relaxed_in": "r²SCAN+U (U = 1 eV on Cr and 2.7 eV on Mo)", "starting_structure": "a calculated one from the Materials Project"}, "ground_state": {"method": "r²SCAN+U", "program": "dft", "energy_above_hull_meV_per_atom": 15, "magnetic_order": "ferrimagnetic"}, "notes_on_the_results": {"notes": ["The static permittivity is too unsure to count as a result. A vibration at Γ is imaginary, at 51i cm⁻¹, so in r²SCAN+U the crystal would distort, unless zero-point motion or heat holds it. The ions' response holds only at a minimum. Moving the atoms along the vibration at 51i cm⁻¹ would lower the space group to P1. From the electrons and the real vibrations alone, the static permittivity would be 25.2 along b, and from 19.8 to 25.7 in the plane of a and c, with a mean of 23.6.", "The lowest optical vibration's kinetic energy is 59% O, 30% Sr and 11% La, and the highest one's 100% O.", "By site, the lowest vibration's kinetic energy is 21% O7, 20% O6, 13% Sr2 and 11% La.", "Where the gap without exact exchange is narrow or closed, as it is here, HSE06's electronic permittivity can be far off.", "For comparison, the crystal was relaxed again and calculated wholly in PBEsol, with a U of 2.8 eV on Cr and 4.38 eV on Mo. Its volume there is 1.5% smaller. Its gap on the k-mesh is then 0.47 eV. That gives a mean electronic permittivity of 6.98 and no firm static one, with the lowest vibration at 52i cm⁻¹. That relaxation, and any run in PBEsol with phonons or Berry phases, count in this record's times, but not in its values."]}, "run_times": {"this_property": ["r²SCAN+U finite-difference Γ-point phonons with their ground state (20 atoms, 96 k-points, spin-polarised): 42 min on 16 vCPUs (Intel Xeon).", "r²SCAN+U single point with Berry-phase polarisation, 73 runs (20 atoms, 245 k-points, spin-polarised): 28 s to 4.2 min each on 16 vCPUs, summing to 1.9 h.", "HSE06 single point (20 atoms, 36 k-points, spin-polarised): 5.9 min on 16 vCPUs (AMD EPYC).", "HSE06 DFPT permittivity and Born charges with their ground state (20 atoms, 36 k-points, further k-points of its own for the field's response, spin-polarised): 17 min on 32 vCPUs (Intel Xeon).", "PBEsol+U single point, 6 runs (20 atoms, spin-polarised): from 15 s to 34 s (both of those: 36 k-points) on 4 vCPUs, summing to 2.3 min.", "PBEsol+U single point, 2 runs (20 atoms, spin-polarised): 29 s (192 k-points) and 52 s (150 k-points) on 16 vCPUs.", "PBEsol+U search for the lowest filling of the orbitals, 2 runs (20 atoms, 12 k-points, spin-polarised, light settings): 28 s to 1.9 min each on 4 vCPUs.", "PBEsol+U relaxation (20 atoms, 72 k-points, spin-polarised, 7 steps): 25 s on 16 vCPUs (AMD EPYC).", "PBEsol+U single point with band energies, 3 runs (20 atoms, 150 k-points, spin-polarised): from 21 s (bands at 28 k-points) to 2.3 min (bands at 166 k-points) on 16 vCPUs, summing to 3.3 min.", "PBEsol+U DFPT Γ-point phonons, permittivity and Born charges with their ground state (20 atoms, 96 k-points, further k-points of its own for the field's response, spin-polarised): 4.6 min on 16 vCPUs (AMD EPYC).", "Together these used 56 vCPU-hours."]}}